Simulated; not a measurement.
{"formula": "Mg2TaN3", "space_group": "Cmc2_1", "property": "surface energy and band edges", "of": {"face": "(1 0 0)", "termination": "Mg, with N at 0.14 Å beneath it as cut"}, "method": {"name": "r²SCAN on a slab, with HSE06 for the band edges that are marked so", "program": "dft", "known_error": "In our tests on ten faces, ionisation energies were on average 0.4 eV off in HSE06 and 0.8 in r²SCAN, and up to 1.1 and 1.7 too low (MgO), and seven faces' affinities 0.3 and 0.4 eV off on average, and up to 0.9 and 1.2; the surface energy is untested."}, "notes": ["The cut breaks 12.8 Mg–N (2.08 Å) bonds per nm², for the two new faces together.", "The slab is bare and stoichiometric. A learned potential (PET-OMat) chose its cut and starting positions, from which r²SCAN relaxed it, with its middle held. A reconstruction may have been missed.", "The values leave out spin–orbit coupling.", "The remaining notes are on the crystal's structure and ground state.", "The gap in r²SCAN is typically 20 to 30% too narrow, by our tests."], "structure": {"cell": {"a": 10.123, "b": 5.94, "c": 5.259}, "sites": [["Mg", "8b", 0.1696, 0.1612, 0], ["Ta", "4a", 0, 0.3321, 0.4995], ["N", "4a", 0, 0.3498, 0.876], ["N", "8b", 0.1557, 0.176, 0.3994]], "relaxed_in": "r²SCAN", "starting_structure": "a calculated one from the Materials Project", "slab": {"atoms": 48, "thickness_A": 20.2, "surface_cell": {"a": 5.26, "b": 5.94, "gamma": 90.0}}}, "values": {"surface_energy_J_per_m2": 1.33, "ionisation_energy_eV": 4.97, "electron_affinity_eV": 1.55, "ionisation_energy_hse06_eV": 5.45, "electron_affinity_hse06_eV": 1.28, "gap_at_face_eV": 3.42, "tensile_surface_stress_averaged_over_directions_N_per_m": -0.3, "outer_atoms_move_out_from_slab_middle_A": {"Mg": -0.18}}, "ground_state": {"method": "r²SCAN", "program": "dft", "energy_above_hull_meV_per_atom": 53, "magnetic_order": "none"}, "notes_on_the_results": {"notes": ["The remaining notes are on the crystal's structure and ground state.", "The crystal lies 53 meV per atom above another structure of this formula, one built by analogy with a form of Mg₂NbN₃, in space group C2/m."]}, "run_times": {"this_property": ["The learned potential PET-OMat, first guess at the structure, which DFT may not use (12 atoms): 10 s on 4 vCPUs (AMD EPYC).", "The learned potential PET-OMat, screening and relaxations of candidate slabs, 3 runs (at most 128 atoms): from 90 s (1 face) to 5.2 min (12 faces) on 16 vCPUs, summing to 8.2 min.", "r²SCAN relaxation in a fixed cell, 2 runs (12 k-points, cell with vacuum): 34 s (48 atoms, 2 steps) and 69 s (36 atoms, 4 steps) on 4 vCPUs.", "r²SCAN relaxation in a fixed cell (48 atoms, 8 k-points, cell with vacuum, 6 steps): 48 s on 16 vCPUs (AMD EPYC).", "r²SCAN single point, 5 runs: from 11 s (12 atoms, 72 k-points) to 3.0 min (48 atoms, 8 k-points, cell with vacuum) on 4 vCPUs, summing to 5.9 min.", "r²SCAN single point with band energies (48 atoms, 16 k-points, bands at 28 k-points, cell with vacuum): 59 s on 16 vCPUs (AMD EPYC).", "r²SCAN single point with band energies (12 atoms, 48 k-points, bands at 1 k-point): 6 s on 4 vCPUs (AMD EPYC).", "HSE06 single point with band energies (12 atoms, 36 k-points, bands at 3 k-points): 12 s on 16 vCPUs (AMD EPYC).", "r²SCAN single point with band energies (12 atoms, 36 k-points, bands at 1 k-point): 8 s on 4 vCPUs (AMD EPYC).", "r²SCAN single point with band energies, 3 runs (cell with vacuum): from 32 s (36 atoms, 16 k-points, bands at 28 k-points) to 49 s (72 atoms, 8 k-points, bands at 18 k-points) on 16 vCPUs (AMD EPYC), summing to 1.9 min.", "r²SCAN single point, 7 runs: from 14 s (12 atoms, 80 k-points) to 36 s (48 atoms, 6 k-points, cell with vacuum) on 4 vCPUs (AMD EPYC), summing to 2.6 min.", "r²SCAN single point, 3 runs (cell with vacuum): from 15 s (36 atoms, 16 k-points) to 19 s (72 atoms, 8 k-points) on 16 vCPUs (AMD EPYC), summing to 51 s.", "HSE06 single point, 4 runs (cell with vacuum): from 29 s (24 atoms, 9 k-points) to 84 s (48 atoms, 6 k-points) on 16 vCPUs (AMD EPYC), summing to 3.1 min.", "r²SCAN relaxation in a fixed cell, 5 runs (cell with vacuum): from 11 s (24 atoms, 12 k-points, 5 steps) to 28 s (72 atoms, 8 k-points, 4 steps) on 16 vCPUs (AMD EPYC), summing to 96 s.", "Together these used 5.4 vCPU-hours.", "These runs were for 4 cuts of its faces together."]}}